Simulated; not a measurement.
{"formula": "Ba5In4Ga", "space_group": "P4/mmm", "property": "orbital make-up of the electronic states", "method": {"name": "r²SCAN, with Löwdin's projections of the states", "program": "our DFT code", "known_error": "In our tests on 61 crystals, our DFT code and VASP agreed within 0.05 eV on a centre and 1 point on a share nine times in ten, but another choice of orbitals often changes a share by 10 to 60% of itself, and typically moves a centre by 0.1 eV, or by 0.3 for an early metal's d and 0.7 for a metal's p."}, "notes": ["Our DFT code projects the states on free atoms' orbitals, made orthogonal by Löwdin's method, and our own script averages over energy, so counts and shares are approximate.", "A shell's centre is the mean energy of the middle 80% of its filled states, over all its element's atoms, and its marks are the means around their 10% and 90% points. Its count includes its share of the bonds, so a formally empty shell has one too.", "Energies are from the Fermi level, and states are counted down to −17 eV. A shell may have gaps between its marks, so its centre is a mean and needn't be a level. Weight in a distant band can pull a mark far out, and the centre too.", "Densities of states are of both spins, and are converged to about 5%, except beside narrow peaks and in dips. Those at the Fermi level are averaged over about 0.1 eV, so beside a steep edge they take in its tail.", "The rest of the states lies in shells that aren't named, such as most elements' outer s, or in no orbital, as between the atoms. Most metals' empty p shells aren't projected on, so their neighbours' counts and shares take in part of that weight.", "The empty d shell of Ba is projected on for the shares, and not for the counts.", "The d shell of Ba is wide enough to take in part of the neighbours' states, so its weight at the Fermi level can be too high.", "These states are calculated without spin–orbit coupling, which would split Ba 5p and In 5p.", "The remaining notes are on the crystal's structure and ground state.", "r²SCAN can give a metal moments that are too large, or that the real one lacks, and can choose the wrong order."], "values": {"filled_shells": {"Ba 5p": {"electrons_per_atom": 6.0, "centre_eV": -14.17, "lower_mark_eV": -14.5, "upper_mark_eV": -14.0}, "In 5s": {"electrons_per_atom": 1.7, "centre_eV": -5.03, "lower_mark_eV": -5.9, "upper_mark_eV": -3.5}, "In 5p": {"electrons_per_atom": 2.6, "centre_eV": -1.12, "lower_mark_eV": -4.6, "upper_mark_eV": -0.5}, "Ga 4s": {"electrons_per_atom": 1.7, "centre_eV": -5.61, "lower_mark_eV": -6.4, "upper_mark_eV": -4.3}, "Ga 4p": {"electrons_per_atom": 2.6, "centre_eV": -1.15, "lower_mark_eV": -4.3, "upper_mark_eV": -0.5}}, "states_at_the_fermi_level_per_eV_per_atom": 0.071, "mean_states_per_eV_per_atom_in_ranges_from_the_fermi_level": {"−1.5 to 0 eV": 0.83, "−0.3 to 0 eV": 0.11, "0 to 0.3 eV": 0.54, "0 to 1.5 eV": 0.77}, "shares_at_the_fermi_level_percent": {"Ba 5d": 43, "In 5p": 34, "Ga 4p": 14, "In 5s": 3, "Ga 4s": 1, "the rest": 5}, "states_at_the_fermi_level_per_eV_per_atom_of_its_element": {"Ba 5d": 0.062, "In 5s": 0.005, "In 5p": 0.061, "Ga 4s": 0.004, "Ga 4p": 0.1}}, "structure": {"cell": {"a": 4.243, "c": 21.352}, "sites": [["Ba", "1a", 0, 0, 0], ["Ba", "2g", 0, 0, 0.203], ["Ba", "2g", 0, 0, 0.4065], ["In", "2h", 0.5, 0.5, 0.1012], ["In", "2h", 0.5, 0.5, 0.3048], ["Ga", "1d", 0.5, 0.5, 0.5]], "relaxed_in": "r²SCAN", "starting_structure": "a calculated one from the Alexandria database"}, "ground_state": {"method": "r²SCAN", "program": "our DFT code", "energy_above_hull_meV_per_atom": 66, "magnetic_order": "antiferromagnetic"}, "notes_on_the_results": {"notes": ["Within 1.5 eV of the Fermi level the density of states, per eV and atom and averaged over about 0.1 eV, is highest (1.61) at the upper end of that range. Within 1.5 eV of the Fermi level it is lowest (0.049) at −0.05 eV."]}, "run_times": {"this_property": ["Our DFT code, r²SCAN single point with density of states, 2 runs (20 atoms, 5×5×5 k-mesh, 11×11×11 k-mesh for the density of states, spin-polarised): 7.4 to 8.0 min each on 16 vCPUs (AMD EPYC).", "Of these, the runs added for the analysis of the shells (methods run: r²SCAN) used 2.1 vCPU-hours.", "Of these, the runs added for the analysis of the Fermi level (methods run: r²SCAN) used 2.0 vCPU-hours.", "A calculation may also rest on runs that weren't added for it."]}}